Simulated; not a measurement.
{"material": "amorphous Hf₀.₆Si₀.₄O₂ on GaAs", "family": "amorphous insulators on silicon, germanium and other cubic channels", "design": {"channel": "GaAs", "host": "Hf", "guest": "Si", "share": 0.4, "nitrogen": 0}, "what": "one periodic stack of amorphous Hf₀.₆Si₀.₄O₂ and GaAs(001), with two interfaces", "formula": "Ga48Hf27As40O102Si18", "method": "A stack is periodic, with two abrupt interfaces on GaAs(001), and has no native oxide, interlayer, hydrogen or fixed charge. Both of the channel's faces end in Ga. The insulator has just enough extra anions to take the electrons of the faces' cut bonds. The insulator was melted and quenched between the faces by the learned potential PET-MAD, with every mass set to 25 u, under restraints that keep the channel whole, its back bonds free of anions, the anions apart and the film unpolarised. Then r²SCAN relaxed it for up to about eight steps at one k-point, with the channel's inner planes held, and lined up the two sides by the potentials at their atoms. The insulator's edges are medians over 6 cells of the glass alone, which PET-MAD quenched and r²SCAN relaxed. They are from PBE0 with 1/ε∞ of exact exchange, in one snapshot of PET-MAD's zero-point and 300 K vibrations. The channel's edges are HSE06's at r²SCAN's lattice, with the valence edge raised as spin–orbit coupling raises r²SCAN's. The code is our DFT code, but for the channel's lattice and spin–orbit shift and the glass's ε∞, which are VASP's.", "check_against_measurements": {"summary": "This method failed its check, against internal photoemission from one group on 12 channels and photoemission from seven groups on silicon. Between channels, a change in the insulator's conduction edge over the channel's valence edge was 0.68 eV off (root mean square), where 0.5 was allowed and predicting no change gives 0.70. A change of insulator was 0.69 eV off for electrons, against 0.64, and 0.87 for holes, against 0.92. Without silica, both were about twice as far off as predicting no change. Against internal photoemission, the conduction edges of insulators other than silica lay 0.5 eV too low on silicon, on average, and 0.5 eV too high on germanium. Barriers for holes were 0.7 eV too high on average, and Al₂O₃'s and HfO₂'s on silicon 0.9 to 2.3 eV too high. Nine of the alloy channels weren't compared, SiGe among them. The channel's gap, which the barrier for electrons subtracts, is unchecked, as are the density, the permittivity and the bonds.", "properties": {}}, "caveats": ["The potential feels no long-range field, and it sets where the ions near the interface end up, and so the interface's dipole. Melting eight pairs again in r²SCAN moved their mean barriers by up to 0.7 eV, and the standard errors leave that out.", "A stack has a gap if r²SCAN gives it over 0.3 eV at its one k-point. The others are averaged in, and the mean is unsound if they are the majority.", "By our own rule, a cell is partly crystallised if its cations' strongest Bragg peak is over half a perfect crystal's. Glassy ones have 0.15 to 0.4 of it, and some lie between.", "The hybrid's gaps of these glasses can miss those of real films by about 2 eV either way. Silica's is 9.9 eV against a measured 8.9 (Afanas'ev and Stesmans, 2000)."], "this_stack": {"electron_barrier_ev": 3.193, "hole_barrier_ev": 2.946, "r2scan_gap_at_one_k_point_ev": 1.759}, "mean_of_all_stacks": {"electron_barrier_ev": 2.735, "hole_barrier_ev": 3.408, "percent_with_a_gap": 100.0}, "partly_crystallised": false, "strongest_bragg_peak_of_the_cations": 0.204, "mean_atom_of_the_channel_faces": {"bonds_to_insulator_anions": 1.875, "bonds_to_insulator_cations": 0.0, "bonds_along_the_face": 0.0, "share_with_under_four_bonds": 0.188}, "largest_force_left_ev_angstrom": 0.116, "quench_ps": 13.8, "structure_from_learned_potential": {"lattice_angstrom": [[11.336, 0.0, 0.0], [0.0, 11.336, 0.0], [0.0, 0.0, 33.881]], "sites_fractional": [["Ga", 0.0382, 0.0574, 0.4221], ["Ga", 0.2729, 0.2687, 0.4144], ["Ga", 0.9675, 0.4709, 0.4065], ["Ga", 0.2902, 0.7844, 0.4069], ["Ga", 0.477, 0.9832, 0.4187], ["Ga", 0.768, 0.29, 0.43], ["Ga", 0.5065, 0.5246, 0.4235], ["Ga", 0.7318, 0.7413, 0.4154], ["As", 0.1315, 0.3792, 0.3745], ["As", 0.3728, 0.1215, 0.3742], ["As", 0.1252, 0.8901, 0.3799], ["As", 0.3804, 0.6231, 0.3742], ["As", 0.6256, 0.3829, 0.3828], ["As", 0.8756, 0.1416, 0.3827], ["As", 0.6248, 0.886, 0.3766], ["As", 0.867, 0.6265, 0.3735], ["Ga", 0.9991, 0.2507, 0.3352], ["Ga", 0.2492, 0.0013, 0.3329], ["Ga", 0.0017, 0.7534, 0.3358], ["Ga", 0.2514, 0.5033, 0.3328], ["Ga", 0.5043, 0.2525, 0.3371], ["Ga", 0.757, 0.009, 0.3369], ["Ga", 0.5056, 0.7562, 0.3341], ["Ga", 0.7453, 0.4952, 0.3345], ["As", 0.125, 0.125, 0.2928], ["As", 0.375, 0.375, 0.2928], ["As", 0.125, 0.625, 0.2928], ["As", 0.375, 0.875, 0.2928], ["As", 0.625, 0.125, 0.2928], ["As", 0.875, 0.375, 0.2928], ["As", 0.625, 0.625, 0.2928], ["As", 0.875, 0.875, 0.2928], ["Ga", 0.0, 0.0, 0.2509], ["Ga", 0.25, 0.25, 0.2509], ["Ga", 0.0, 0.5, 0.2509], ["Ga", 0.25, 0.75, 0.2509], ["Ga", 0.5, 0.0, 0.2509], ["Ga", 0.75, 0.25, 0.2509], ["Ga", 0.5, 0.5, 0.2509], ["Ga", 0.75, 0.75, 0.2509], ["As", 0.125, 0.375, 0.2091], ["As", 0.375, 0.125, 0.2091], ["As", 0.125, 0.875, 0.2091], ["As", 0.375, 0.625, 0.2091], ["As", 0.625, 0.375, 0.2091], ["As", 0.875, 0.125, 0.2091], ["As", 0.625, 0.875, 0.2091], ["As", 0.875, 0.625, 0.2091], ["Ga", 0.0, 0.25, 0.1673], ["Ga", 0.25, 0.0, 0.1673], ["Ga", 0.0, 0.75, 0.1673], ["Ga", 0.25, 0.5, 0.1673], ["Ga", 0.5, 0.25, 0.1673], ["Ga", 0.75, 0.0, 0.1673], ["Ga", 0.5, 0.75, 0.1673], ["Ga", 0.75, 0.5, 0.1673], ["As", 0.125, 0.125, 0.1255], ["As", 0.375, 0.375, 0.1255], ["As", 0.125, 0.625, 0.1255], ["As", 0.375, 0.875, 0.1255], ["As", 0.625, 0.125, 0.1255], ["As", 0.875, 0.375, 0.1255], ["As", 0.625, 0.625, 0.1255], ["As", 0.875, 0.875, 0.1255], ["Ga", 0.9988, 0.999, 0.0838], ["Ga", 0.2545, 0.245, 0.0837], ["Ga", 0.006, 0.4953, 0.0834], ["Ga", 0.2522, 0.7412, 0.0826], ["Ga", 0.5047, 0.9923, 0.0851], ["Ga", 0.7531, 0.2526, 0.0829], ["Ga", 0.5069, 0.4948, 0.0837], ["Ga", 0.7534, 0.7455, 0.0838], ["As", 0.1368, 0.375, 0.0405], ["As", 0.3772, 0.1107, 0.0455], ["As", 0.1253, 0.8711, 0.0426], ["As", 0.3789, 0.6079, 0.0402], ["As", 0.6383, 0.3845, 0.0399], ["As", 0.8753, 0.1246, 0.0411], ["As", 0.6284, 0.8687, 0.0421], ["As", 0.8731, 0.6118, 0.0421], ["Ga", 0.0302, 0.2277, 0.0045], ["Ga", 0.2532, 0.99, 0.0009], ["Ga", 0.9762, 0.7633, 0.0084], ["Ga", 0.3, 0.4479, 0.9975], ["Ga", 0.5148, 0.2345, 0.0112], ["Ga", 0.7212, 0.0239, 0.0031], ["Ga", 0.486, 0.755, 0.0035], ["Ga", 0.7573, 0.5123, 0.99], ["O", 0.3988, 0.6079, 0.8548], ["Si", 0.0168, 0.6057, 0.695], ["O", 0.3044, 0.2336, 0.7576], ["Hf", 0.8716, 0.6694, 0.7873], ["O", 0.4881, 0.2696, 0.5129], ["O", 0.687, 0.4391, 0.715], ["O", 0.6919, 0.2968, 0.846], ["O", 0.0793, 0.7101, 0.6702], ["O", 0.492, 0.7096, 0.9494], ["O", 0.0219, 0.1126, 0.8733], ["Hf", 0.6693, 0.0747, 0.7596], ["O", 0.0048, 0.249, 0.9496], ["Hf", 0.7945, 0.9136, 0.839], ["O", 0.3521, 0.4895, 0.5474], ["O", 0.2274, 0.9632, 0.9448], ["O", 0.4869, 0.7728, 0.8078], ["O", 0.7035, 0.253, 0.4773], ["O", 0.3179, 0.5973, 0.7476], ["Hf", 0.3595, 0.8536, 0.9303], ["O", 0.6503, 0.949, 0.7998], ["O", 0.06, 0.0349, 0.7982], ["O", 0.5129, 0.9147, 0.509], ["Hf", 0.5485, 0.393, 0.8618], ["Si", 0.8876, 0.3164, 0.9311], ["O", 0.7808, 0.5269, 0.5699], ["Hf", 0.4991, 0.7396, 0.4884], ["Si", 0.12, 0.0899, 0.8393], ["Si", 0.0561, 0.8958, 0.7831], ["O", 0.9463, 0.2743, 0.8165], ["O", 0.8753, 0.8744, 0.6742], ["O", 0.1937, 0.9422, 0.6302], ["O", 0.2398, 0.1892, 0.9101], ["O", 0.2697, 0.1237, 0.5099], ["O", 0.8815, 0.3127, 0.5882], ["O", 0.4026, 0.8448, 0.6339], ["O", 0.3861, 0.7114, 0.5304], ["Si", 0.3899, 0.1182, 0.7563], ["O", 0.2799, 0.6584, 0.5984], ["O", 0.1821, 0.2071, 0.8219], ["Hf", 0.1062, 0.0924, 0.9306], ["O", 0.954, 0.8027, 0.5087], ["O", 0.2141, 0.3404, 0.4917], ["O", 0.3533, 0.0196, 0.7235], ["O", 0.0161, 0.9081, 0.7373], ["O", 0.6087, 0.668, 0.441], ["O", 0.0426, 0.2022, 0.5159], ["O", 0.1067, 0.502, 0.7086], ["Hf", 0.272, 0.5519, 0.8932], ["O", 0.7188, 0.0505, 0.8732], ["O", 0.901, 0.0334, 0.5687], ["O", 0.1847, 0.8342, 0.7881], ["O", 0.743, 0.7548, 0.8195], ["Si", 0.7613, 0.3914, 0.5855], ["O", 0.2786, 0.4546, 0.9436], ["O", 0.2104, 0.9882, 0.8541], ["O", 0.3709, 0.8637, 0.991], ["O", 0.5133, 0.6125, 0.5864], ["O", 0.1449, 0.1204, 0.99], ["Si", 0.18, 0.2666, 0.7778], ["O", 0.8011, 0.8053, 0.5823], ["O", 0.4001, 0.8419, 0.4418], ["O", 0.8897, 0.3885, 0.4418], ["O", 0.8045, 0.8157, 0.7462], ["Hf", 0.4389, 0.0785, 0.5126], ["O", 0.4737, 0.5603, 0.6843], ["O", 0.143, 0.9483, 0.5556], ["O", 0.8343, 0.0748, 0.8105], ["O", 0.1412, 0.1459, 0.5951], ["O", 0.4032, 0.3193, 0.9826], ["Si", 0.2097, 0.02, 0.5905], ["Hf", 0.6785, 0.6629, 0.5787], ["Hf", 0.0046, 0.4383, 0.8357], ["O", 0.3595, 0.0269, 0.5824], ["O", 0.9708, 0.9896, 0.9428], ["Hf", 0.6408, 0.5203, 0.6682], ["O", 0.4903, 0.9801, 0.9236], ["O", 0.8478, 0.8571, 0.8916], ["O", 0.7629, 0.2501, 0.7614], ["Hf", 0.4489, 0.9082, 0.693], ["Si", 0.5933, 0.6333, 0.9243], ["O", 0.4988, 0.7468, 0.7272], ["Si", 0.895, 0.8865, 0.475], ["Si", 0.3801, 0.6171, 0.5671], ["O", 0.6795, 0.327, 0.5523], ["O", 0.7093, 0.6672, 0.6392], ["O", 0.5694, 0.5004, 0.9079], ["O", 0.9516, 0.8359, 0.8094], ["O", 0.3976, 0.8355, 0.8691], ["O", 0.8507, 0.4107, 0.9635], ["O", 0.8974, 0.5867, 0.6702], ["O", 0.0396, 0.5987, 0.8086], ["O", 0.9158, 0.3616, 0.8858], ["O", 0.0745, 0.2287, 0.7486], ["Hf", 0.3627, 0.2942, 0.923], ["Hf", 0.6723, 0.9243, 0.5393], ["O", 0.3802, 0.3707, 0.4363], ["O", 0.8341, 0.0439, 0.7299], ["Si", 0.8808, 0.9084, 0.7201], ["Hf", 0.6194, 0.09, 0.921], ["Hf", 0.22, 0.7707, 0.6375], ["O", 0.3832, 0.043, 0.7975], ["O", 0.6166, 0.1063, 0.5337], ["Hf", 0.8264, 0.2007, 0.8591], ["O", 0.3142, 0.7481, 0.6898], ["O", 0.7095, 0.6189, 0.7623], ["Hf", 0.3757, 0.4039, 0.4973], ["Hf", 0.9205, 0.1722, 0.7685], ["O", 0.4759, 0.0895, 0.4578], ["O", 0.1516, 0.406, 0.7895], ["O", 0.9931, 0.6569, 0.7402], ["O", 0.6986, 0.6223, 0.9559], ["Si", 0.4596, 0.9611, 0.6127], ["Si", 0.1654, 0.2061, 0.4923], ["O", 0.5635, 0.4491, 0.8068], ["O", 0.4521, 0.555, 0.4747], ["O", 0.6142, 0.1353, 0.9822], ["O", 0.5236, 0.1651, 0.7527], ["O", 0.5744, 0.926, 0.5882], ["Hf", 0.3218, 0.9002, 0.8192], ["O", 0.993, 0.9873, 0.4664], ["O", 0.7433, 0.9674, 0.9519], ["O", 0.8471, 0.4933, 0.8059], ["O", 0.0266, 0.769, 0.6026], ["O", 0.4938, 0.0309, 0.6528], ["O", 0.1232, 0.4942, 0.8735], ["O", 0.1515, 0.1711, 0.4439], ["O", 0.8595, 0.813, 0.4365], ["Si", 0.4796, 0.723, 0.8531], ["Hf", 0.7029, 0.4333, 0.7734], ["O", 0.5241, 0.2382, 0.9044], ["Hf", 0.1512, 0.5642, 0.7615], ["Hf", 0.886, 0.741, 0.638], ["Hf", 0.9824, 0.8768, 0.5594], ["O", 0.6852, 0.4077, 0.6263], ["O", 0.6008, 0.9404, 0.7263], ["Si", 0.8653, 0.8988, 0.9364], ["Si", 0.3989, 0.6499, 0.7121], ["Hf", 0.6304, 0.7884, 0.7678], ["O", 0.2623, 0.7072, 0.9185], ["O", 0.5937, 0.7115, 0.8825], ["O", 0.791, 0.2141, 0.9203], ["O", 0.6422, 0.7438, 0.5255], ["O", 0.3711, 0.3901, 0.8742], ["O", 0.8909, 0.7883, 0.9658], ["Hf", 0.987, 0.1819, 0.5698], ["O", 0.7789, 0.9469, 0.4943], ["Si", 0.6338, 0.2431, 0.5178]]}, "structure_after_r2scan": {"lattice_angstrom": [[11.336, 0.0, 0.0], [0.0, 11.336, 0.0], [0.0, 0.0, 33.881]], "sites_fractional": [["Ga", 0.0374, 0.057, 0.4223], ["Ga", 0.2652, 0.2592, 0.4135], ["Ga", 0.9676, 0.4708, 0.4071], ["Ga", 0.2836, 0.7806, 0.4076], ["Ga", 0.4721, 0.976, 0.4183], ["Ga", 0.7661, 0.2858, 0.428], ["Ga", 0.4715, 0.4872, 0.4214], ["Ga", 0.7375, 0.7469, 0.4191], ["As", 0.1299, 0.3783, 0.3742], ["As", 0.3721, 0.1178, 0.3736], ["As", 0.1236, 0.8907, 0.3793], ["As", 0.3764, 0.6211, 0.3742], ["As", 0.6224, 0.3793, 0.3818], ["As", 0.8745, 0.1383, 0.3824], ["As", 0.6259, 0.8827, 0.3774], ["As", 0.867, 0.6288, 0.3755], ["Ga", 0.9975, 0.2492, 0.3352], ["Ga", 0.2483, 0.9996, 0.3324], ["Ga", 0.001, 0.7525, 0.336], ["Ga", 0.2495, 0.5023, 0.3324], ["Ga", 0.5036, 0.2504, 0.3365], ["Ga", 0.7553, 0.0065, 0.3368], ["Ga", 0.5061, 0.7551, 0.3348], ["Ga", 0.7451, 0.4969, 0.3353], ["As", 0.125, 0.125, 0.2928], ["As", 0.375, 0.375, 0.2928], ["As", 0.125, 0.625, 0.2928], ["As", 0.375, 0.875, 0.2928], ["As", 0.625, 0.125, 0.2928], ["As", 0.875, 0.375, 0.2928], ["As", 0.625, 0.625, 0.2928], ["As", 0.875, 0.875, 0.2928], ["Ga", 0.0, 0.0, 0.2509], ["Ga", 0.25, 0.25, 0.2509], ["Ga", 0.0, 0.5, 0.2509], ["Ga", 0.25, 0.75, 0.2509], ["Ga", 0.5, 0.0, 0.2509], ["Ga", 0.75, 0.25, 0.2509], ["Ga", 0.5, 0.5, 0.2509], ["Ga", 0.75, 0.75, 0.2509], ["As", 0.125, 0.375, 0.2091], ["As", 0.375, 0.125, 0.2091], ["As", 0.125, 0.875, 0.2091], ["As", 0.375, 0.625, 0.2091], ["As", 0.625, 0.375, 0.2091], ["As", 0.875, 0.125, 0.2091], ["As", 0.625, 0.875, 0.2091], ["As", 0.875, 0.625, 0.2091], ["Ga", 0.0, 0.25, 0.1673], ["Ga", 0.25, 0.0, 0.1673], ["Ga", 0.0, 0.75, 0.1673], ["Ga", 0.25, 0.5, 0.1673], ["Ga", 0.5, 0.25, 0.1673], ["Ga", 0.75, 0.0, 0.1673], ["Ga", 0.5, 0.75, 0.1673], ["Ga", 0.75, 0.5, 0.1673], ["As", 0.125, 0.125, 0.1255], ["As", 0.375, 0.375, 0.1255], ["As", 0.125, 0.625, 0.1255], ["As", 0.375, 0.875, 0.1255], ["As", 0.625, 0.125, 0.1255], ["As", 0.875, 0.375, 0.1255], ["As", 0.625, 0.625, 0.1255], ["As", 0.875, 0.875, 0.1255], ["Ga", 0.9975, 0.0001, 0.0834], ["Ga", 0.2528, 0.247, 0.0835], ["Ga", 0.0045, 0.4972, 0.083], ["Ga", 0.2509, 0.7427, 0.0822], ["Ga", 0.5035, 0.9934, 0.0846], ["Ga", 0.752, 0.254, 0.0826], ["Ga", 0.5057, 0.4962, 0.0833], ["Ga", 0.7521, 0.7474, 0.0834], ["As", 0.1361, 0.3779, 0.0399], ["As", 0.3754, 0.113, 0.0449], ["As", 0.1244, 0.8734, 0.0421], ["As", 0.3775, 0.6102, 0.0398], ["As", 0.6376, 0.3869, 0.0394], ["As", 0.8732, 0.1258, 0.0404], ["As", 0.6271, 0.8709, 0.0409], ["As", 0.8715, 0.6147, 0.0413], ["Ga", 0.0278, 0.2306, 0.0041], ["Ga", 0.2507, 0.9937, 0.9998], ["Ga", 0.974, 0.7675, 0.0075], ["Ga", 0.2997, 0.4505, 0.9966], ["Ga", 0.5128, 0.2379, 0.0106], ["Ga", 0.7183, 0.0274, 0.0018], ["Ga", 0.4827, 0.7585, 0.0025], ["Ga", 0.7537, 0.517, 0.9891], ["O", 0.3944, 0.6183, 0.8531], ["Si", 0.0274, 0.6047, 0.6951], ["O", 0.3069, 0.2472, 0.758], ["Hf", 0.8707, 0.6762, 0.7862], ["O", 0.4869, 0.2644, 0.5127], ["O", 0.6668, 0.4532, 0.7116], ["O", 0.6893, 0.3015, 0.8454], ["O", 0.0872, 0.7137, 0.6716], ["O", 0.4882, 0.7142, 0.9483], ["O", 0.0205, 0.1201, 0.8722], ["Hf", 0.6718, 0.0829, 0.7581], ["O", 0.0026, 0.2544, 0.9493], ["Hf", 0.7948, 0.9215, 0.8376], ["O", 0.3649, 0.4795, 0.5519], ["O", 0.2261, 0.9697, 0.9438], ["O", 0.4872, 0.7832, 0.8069], ["O", 0.697, 0.2494, 0.4745], ["O", 0.3171, 0.6162, 0.7493], ["Hf", 0.3571, 0.8595, 0.9293], ["O", 0.652, 0.9572, 0.7982], ["O", 0.0606, 0.0445, 0.7971], ["O", 0.5137, 0.9096, 0.5062], ["Hf", 0.5464, 0.3988, 0.86], ["Si", 0.8856, 0.3221, 0.9305], ["O", 0.7814, 0.5171, 0.5679], ["Hf", 0.5005, 0.732, 0.4883], ["Si", 0.1197, 0.0992, 0.8384], ["Si", 0.0563, 0.9052, 0.7825], ["O", 0.9456, 0.2823, 0.8157], ["O", 0.8795, 0.8738, 0.6737], ["O", 0.2079, 0.9488, 0.6309], ["O", 0.2381, 0.1959, 0.9094], ["O", 0.2678, 0.121, 0.509], ["O", 0.8818, 0.3085, 0.5901], ["O", 0.4115, 0.8422, 0.6319], ["O", 0.3993, 0.6977, 0.5342], ["Si", 0.3914, 0.1307, 0.7561], ["O", 0.288, 0.6507, 0.6018], ["O", 0.1819, 0.2168, 0.8216], ["Hf", 0.1044, 0.0983, 0.9296], ["O", 0.9932, 0.7914, 0.5075], ["O", 0.2122, 0.3399, 0.495], ["O", 0.3565, 0.0349, 0.7223], ["O", 0.0183, 0.9134, 0.7365], ["O", 0.62, 0.6863, 0.4477], ["O", 0.04, 0.1984, 0.5171], ["O", 0.1198, 0.5071, 0.7108], ["Hf", 0.2697, 0.5593, 0.8922], ["O", 0.7179, 0.0572, 0.872], ["O", 0.9218, 0.0331, 0.5769], ["O", 0.1846, 0.8428, 0.7879], ["O", 0.7424, 0.7627, 0.8185], ["Si", 0.7602, 0.3834, 0.5853], ["O", 0.2793, 0.4625, 0.9428], ["O", 0.2103, 0.9976, 0.8533], ["O", 0.3672, 0.8665, 0.9904], ["O", 0.5235, 0.602, 0.5928], ["O", 0.1415, 0.1234, 0.9896], ["Si", 0.1809, 0.278, 0.7777], ["O", 0.8199, 0.7875, 0.5845], ["O", 0.3958, 0.8365, 0.4413], ["O", 0.8881, 0.3821, 0.4398], ["O", 0.8053, 0.8237, 0.7454], ["Hf", 0.4356, 0.0743, 0.5116], ["O", 0.4551, 0.5715, 0.6825], ["O", 0.1481, 0.9447, 0.5568], ["O", 0.8324, 0.0851, 0.8086], ["O", 0.1576, 0.1509, 0.5935], ["O", 0.4016, 0.323, 0.9819], ["Si", 0.2176, 0.0208, 0.5898], ["Hf", 0.6893, 0.6565, 0.58], ["Hf", 0.0008, 0.4464, 0.8351], ["O", 0.3682, 0.022, 0.5791], ["O", 0.9695, 0.9945, 0.9415], ["Hf", 0.6178, 0.5213, 0.6628], ["O", 0.4892, 0.9861, 0.9229], ["O", 0.8461, 0.8626, 0.8905], ["O", 0.7651, 0.2627, 0.7583], ["Hf", 0.4472, 0.9183, 0.6922], ["Si", 0.5902, 0.6397, 0.9231], ["O", 0.5001, 0.7557, 0.7258], ["Si", 0.9191, 0.8789, 0.4789], ["Si", 0.3914, 0.6089, 0.5719], ["O", 0.6839, 0.3156, 0.5509], ["O", 0.7158, 0.6579, 0.6404], ["O", 0.5682, 0.5074, 0.9059], ["O", 0.9512, 0.846, 0.8084], ["O", 0.3964, 0.8446, 0.8683], ["O", 0.8487, 0.4168, 0.9629], ["O", 0.9151, 0.579, 0.6678], ["O", 0.0356, 0.6096, 0.8095], ["O", 0.9137, 0.3684, 0.8853], ["O", 0.0761, 0.24, 0.7483], ["Hf", 0.3611, 0.3013, 0.9215], ["Hf", 0.667, 0.9193, 0.5378], ["O", 0.3712, 0.361, 0.4371], ["O", 0.8371, 0.0506, 0.7283], ["Si", 0.8833, 0.9145, 0.7191], ["Hf", 0.6176, 0.0965, 0.9197], ["Hf", 0.2227, 0.7746, 0.6366], ["O", 0.3808, 0.0535, 0.7969], ["O", 0.6179, 0.099, 0.5294], ["Hf", 0.825, 0.208, 0.858], ["O", 0.3129, 0.7685, 0.6909], ["O", 0.709, 0.6277, 0.7608], ["Hf", 0.3738, 0.4009, 0.5012], ["Hf", 0.9207, 0.1838, 0.7668], ["O", 0.4679, 0.0847, 0.4566], ["O", 0.1517, 0.4167, 0.7903], ["O", 0.9928, 0.6576, 0.7394], ["O", 0.694, 0.6274, 0.9554], ["Si", 0.466, 0.9594, 0.6113], ["Si", 0.1623, 0.2055, 0.4935], ["O", 0.5631, 0.456, 0.8053], ["O", 0.4494, 0.5448, 0.473], ["O", 0.6126, 0.14, 0.9815], ["O", 0.5263, 0.1754, 0.7535], ["O", 0.5868, 0.9273, 0.5887], ["Hf", 0.3215, 0.9101, 0.8184], ["O", 0.0054, 0.9874, 0.4676], ["O", 0.7412, 0.9729, 0.9506], ["O", 0.8453, 0.4986, 0.8028], ["O", 0.0428, 0.7737, 0.6041], ["O", 0.4929, 0.0355, 0.6505], ["O", 0.1214, 0.5012, 0.8727], ["O", 0.1477, 0.1748, 0.4445], ["O", 0.8609, 0.8257, 0.44], ["Si", 0.4773, 0.7321, 0.8519], ["Hf", 0.6982, 0.4443, 0.7696], ["O", 0.522, 0.2444, 0.9034], ["Hf", 0.1525, 0.5765, 0.7636], ["Hf", 0.8993, 0.7367, 0.6391], ["Hf", 0.9849, 0.8736, 0.5597], ["O", 0.6788, 0.4018, 0.6244], ["O", 0.6, 0.9504, 0.725], ["Si", 0.863, 0.9044, 0.9353], ["Si", 0.3938, 0.6645, 0.7122], ["Hf", 0.6307, 0.7971, 0.7664], ["O", 0.259, 0.715, 0.9171], ["O", 0.5908, 0.7194, 0.8816], ["O", 0.7892, 0.2202, 0.9196], ["O", 0.6418, 0.7408, 0.5286], ["O", 0.3693, 0.3985, 0.8732], ["O", 0.8859, 0.7955, 0.9659], ["Hf", 0.9959, 0.183, 0.5729], ["O", 0.8222, 0.9305, 0.5107], ["Si", 0.6332, 0.2376, 0.516]]}, "definitions": "The barrier for holes is the channel's valence edge less the insulator's, and that for electrons is the insulator's conduction edge less the channel's. By our own rule, the glass's valence edge passes over one filled level for every 20 anions, which in oxides usually puts it 0.2 to 0.7 eV under the highest, and with nitrogen can put it further. Its conduction edge passes over up to as many empty levels that are spread over fewer than ten atoms.", "run_times": ["r²SCAN and HSE06 on the channel's crystal in our DFT code (8 atoms): 46 s on 16 vCPUs (Intel Xeon).", "melt, quench and vibrations of the glass with PET-MAD, 6 runs (105 atoms): 1,187 to 1,259 s each on 4 vCPUs (Intel Xeon).", "r²SCAN relaxation of the glass in our DFT code, 6 runs (105 atoms): 178 to 429 s each on 16 vCPUs (AMD EPYC, Intel Xeon).", "levels of the glass in our DFT code, once with HSE06 and twice with dielectric-dependent PBE0, 6 runs (105 atoms): 356 to 573 s each on 16 vCPUs (AMD EPYC, Intel Xeon).", "melt and quench of the insulator on the channel with PET-MAD, 10 runs (235 atoms): 519 to 1,441 s each on 16 vCPUs (AMD EPYC, Intel Xeon).", "r²SCAN relaxation of the stack in our DFT code, 10 runs (235 atoms): 245 to 468 s each on 16 vCPUs (AMD EPYC, Intel Xeon)."]}